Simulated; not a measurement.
{"formula": "Cs4RuO4", "space_group": "C2/m", "property": "band gap", "method": {"name": "HSE06, without phonons or spin–orbit coupling", "program": "dft", "known_error": "In our one test on a magnet of a 4d or 5d metal HSE06's gap was about 2 eV wider than the measured one, and in 44 magnetic insulators of 3d metals it missed by 0.7 eV on average."}, "notes": ["Whether the gap is direct is judged in the zone of the magnetic cell, which is twice as large as the crystal's primitive cell and folds its bands.", "The remaining notes are on the crystal's structure and ground state.", "r²SCAN+rVV10 can choose the wrong magnetic order, or give one to a crystal that really has none."], "caution": "The crystal's structure or ground state is in some doubt; see the notes after the results.", "structure": {"cell": {"a": 10.26, "b": 6.649, "c": 6.573, "beta": 107.57}, "sites": [["Cs", "4i", 0.1888, 0, 0.5883], ["Cs", "4i", 0.3819, 0, 0.1579], ["Ru", "2a", 0, 0, 0], ["O", "8j", 0.1022, 0.2012, 0.184]], "relaxed_in": "r²SCAN+rVV10", "starting_structure": "a calculated one, made by putting other elements into a structure from the Materials Project or the Crystallography Open Database and relaxing it with the learned potential PET-OMat"}, "values": {"band_gap_eV": 2.01, "gap_type": "indirect", "least_direct_gap_eV": 2.1}, "ground_state": {"method": "r²SCAN+rVV10", "program": "dft", "energy_above_hull_meV_per_atom": 0, "band_gap_eV": 0.71, "magnetic_order": "antiferromagnetic", "kind_of_order_is_decided_in_this_method": false}, "notes_on_the_results": {"notes": ["The remaining notes are on the crystal's structure and ground state.", "The magnetic order is undecided, since the lowest states are too close to rank with confidence.", "The gap depends on the order: in r²SCAN+rVV10 and on the same k-points, another state, with a net moment of 2.0 μB per formula unit, has a gap that is 0.12 eV narrower.", "The ground state leaves out spin–orbit coupling, which is strong on Ru, and can change or remove the moments, and with them the order and any gap."]}, "run_times": {"this_property": ["HSE06 single point with band energies (18 atoms, 18 k-points, bands at 8 k-points, spin-polarised): 39 s on 16 vCPUs (Intel Xeon)."]}}